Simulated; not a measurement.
{"title": "Dissociative adsorption, on bare Pt(111): NH₃ dissociates at a bond to H", "sort": "dissociative adsorption", "process": "Steps of this sort occur in chemical vapour and atomic layer deposition. These molecules and this surface are one of many combinations that were calculated for comparison, and need not be a working process.", "equation": "NH₃ → NH₂* + H*", "notation": "A star marks what is bound to the surface.", "surface": "bare Pt(111)", "molecules": ["NH₃, ammonia"], "series": [{"series": "on several surfaces: NH₃ dissociates at a bond to H", "what_changes": "the surface", "here": "bare Pt(111)"}, {"series": "on bare Pt(111): HY dissociates at a bond to H", "what_changes": "the molecule HY", "here": "NH₃"}], "method": {"slab": "The slab was cut from the bulk crystal, with 4 atomic layers. The lowest 2 are held at the bulk's places. The cell has r²SCAN+rVV10's own lattice constants. For this record DFT relaxed all but the 32 held atoms of the slab's 64 (Pt₆₄), in a periodic cell of 11.10 by 11.10 Å at 120° (1.07 nm²) that is 22.5 Å high.", "dft": "Plane-wave PAW DFT in our DFT code, with a cutoff of 570 eV (around which the plane waves fade out), a 3×3 mesh of k-points centred on Γ, Gaussian smearing of 0.2 eV and a dipole correction. Each gas is one molecule in a box, at the same cutoff. Structures were converged on r²SCAN+rVV10's own forces, to 0.03 eV/Å unless a doubt says otherwise, by our optimiser, in which a learned potential only chooses the next point. Each energy is then a single point with a search for lower electronic states, magnetic ones included. The values in rev-vdW-DF2 and RPBE are such single points on r²SCAN+rVV10's structures, and not those methods' own minima or saddles. RPBE has no dispersion term, so can put a state that dispersion binds, as it does a large adsorbed molecule, far too high.", "search": "Paths were searched with the potential PET-MAD (PET-MAD-S 1.6, learned from r²SCAN without spin), with D3(BJ) added. From 2 choices of reacting atoms it relaxed 197 poses with the bonds half made, tried to climb from 9 of them to saddles, and drove the bonds from 20 other starts, and found 29 paths, repeats included. The choices were of these sorts: over one Pt atom; with the molecule's H brought to a Pt atom bonded to nine Pt, and its N to a Pt atom bonded to nine Pt. A second learned potential made 128 further searches for saddles and relaxed 200 poses of the adsorbed gas. 2 of the lowest paths were then tried in DFT. The record gives one that runs downhill from the gas if there is one, and otherwise the lowest, preferring those without side reactions. Each saddle has a negative curvature in DFT, and was followed down on both sides. A lower path, or another reaction altogether, may exist. Any barrier between the gas and the path's start wasn't searched for in DFT.", "zero_point_terms": "They are harmonic, from the vibrations of 6 atoms at and around the reacting bonds, with all the others held. Each is for r²SCAN+rVV10's own states, and needn't suit a method whose value is between others.", "warnings": "The optimiser's points go through the program's interface for dynamics, which can warn of a trajectory's energy whenever the search jumps to an unrelated structure. A real change of electronic state at a given structure shows against its single point, and is then listed as a doubt."}, "known_errors": ["This sort of step missed our check against measurements. Against 10 barriers from the gas to the dissociation of H₂, CH₄ and NH₃ on elemental metals, derived from experiments, r²SCAN+rVV10 was off by 0.34 eV on average (55% of their mean size), and too low in 9. Of 24 differences over 0.3 eV between those cases, r²SCAN+rVV10 had the right sign in 24, and was off by 0.26 eV (35%) on average. Most of the references are for a rigid face, where ours relaxes. That of H₂ on Ru is on the way in from the gas, where ours is a later saddle. No precursor was checked.", "In 97 random steps of this kind, searched with one potential, a second search with twice the tries found a path more than 0.1 eV lower, or one with no barrier, in 16, where barriers averaged 0.9 eV. Three slower ones hadn't ended, and neither search can find a mechanism that wasn't among its routes.", "On our structures, mostly of non-metals, VASP's single points repeated 133 of r²SCAN+rVV10's barriers to 0.008 eV on average (1% of their mean size), and 159 reaction energies to 0.012 eV (1%). A finer k-mesh moved such values by under 0.01 eV on average (under 1%), and by 0.17 eV at most.", "Energies are electronic ones, extrapolated to no smearing, with no zero-point, thermal or entropy terms and no spin–orbit coupling. They hold for this slab and coverage, and the slab's size wasn't varied for this case."], "doubts": ["Some of these results are doubtful; see the notes after them."], "reacting_bonds": {"site_and_mechanism": "with the molecule's H brought to a Pt atom bonded to nine Pt, and its N to a Pt atom bonded to nine Pt", "bonds_to_break": ["H66–N65"], "pairs_that_the_search_drew_together": ["H66–Pt60", "N65–Pt57"]}, "outcome": "One saddle was found on the path.", "values": [{"quantity": "barrier", "definition": "The energy of the saddle less that of the path's start.", "eV": {"r²SCAN+rVV10": 1.41, "rev-vdW-DF2": 1.36, "RPBE": 1.38}, "agreement": "The slab's 2 methods with dispersion span 0.05 eV, or 4% of r²SCAN+rVV10's value.", "zero_point_term_to_add_eV": {"r²SCAN+rVV10": -0.22}}, {"quantity": "saddle's energy from the gas", "definition": "The energy of the saddle less that of the reactants apart. It's negative where the saddle lies below the gas's level.", "eV": {"r²SCAN+rVV10": 0.1, "rev-vdW-DF2": 0.22, "RPBE": 0.8}, "agreement": "The slab's 2 methods with dispersion agree on the sign, and span 0.12 eV. RPBE, without dispersion, has the same sign as r²SCAN+rVV10.", "zero_point_term_to_add_eV": {"r²SCAN+rVV10": -0.09}}, {"quantity": "reverse barrier", "definition": "The energy of the saddle less that of the path's end.", "eV": {"r²SCAN+rVV10": 0.18, "rev-vdW-DF2": 0.13, "RPBE": 0.15}, "agreement": "The slab's 2 methods with dispersion span 0.05 eV, or 28% of r²SCAN+rVV10's value.", "zero_point_term_to_add_eV": {"r²SCAN+rVV10": -0.02}}, {"quantity": "adsorption energy", "definition": "The energy of the path's start less that of the reactants apart. It's negative where the gas binds, before it reacts. Only places near the reacting sites were searched.", "eV": {"r²SCAN+rVV10": -1.31, "rev-vdW-DF2": -1.14, "RPBE": -0.58}, "agreement": "The slab's 2 methods with dispersion agree on the sign, and span 0.17 eV, or 13% of r²SCAN+rVV10's value. RPBE, without dispersion, has the same sign as r²SCAN+rVV10.", "zero_point_term_to_add_eV": {"r²SCAN+rVV10": 0.13}}, {"quantity": "reaction energy", "definition": "The energy of the path's end less that of the reactants apart. It's negative where the step releases energy. The product is the minimum in which this path ends, and may not be the lowest.", "eV": {"r²SCAN+rVV10": -0.08, "rev-vdW-DF2": 0.09, "RPBE": 0.65}, "agreement": "The slab's 2 methods with dispersion disagree on the sign, and span 0.17 eV. RPBE, without dispersion, has the opposite sign to r²SCAN+rVV10.", "zero_point_term_to_add_eV": {"r²SCAN+rVV10": -0.07}}, {"quantity": "reaction energy to the lowest product found", "definition": "The same equation's energy, to the lowest product of a separate search over sites and conformers, which a learned potential proposed and DFT relaxed. No path to that product was calculated. This case's series take this value. Its route or site, before it relaxed: over one Pt atom. In it N65 is bonded to H68, H67, Pt59 and Pt60; H66 is bonded to Pt53, Pt56 and Pt57.", "eV": {"r²SCAN+rVV10": -0.75, "rev-vdW-DF2": -0.5, "RPBE": 0.22}, "agreement": "The slab's 2 methods with dispersion agree on the sign, and span 0.25 eV, or 33% of r²SCAN+rVV10's value. RPBE, without dispersion, has the opposite sign to r²SCAN+rVV10."}], "rate_constants": {"about": "log₁₀ of rates in s⁻¹ over one saddle at one site, by harmonic transition-state theory. Each takes its method's energies, and r²SCAN+rVV10's quantum vibrations of the atoms that the zero-point terms cover, with those under 50 cm⁻¹ raised to that. The spread is that of the methods with dispersion. It isn't the whole error, since tunnelling, other paths, anharmonic motion and the other atoms' entropy are left out. None is given where a barrier is too low for the theory, or from a molecule that the method binds by under 3kT. They haven't been checked against measurements, and aren't rates of growth or etching.", "tables": [{"of": "From the gas over the saddle. It's for a free site and an ideal gas at 1 Torr, and holds while adsorbed molecules mostly desorb again. None is given where they would mostly fill the site.", "rates": [{"celsius": 300, "log10_per_second": {"r²SCAN+rVV10": null, "rev-vdW-DF2": 1.4, "RPBE": -3.8}}, {"celsius": 400, "log10_per_second": {"r²SCAN+rVV10": 2.5, "rev-vdW-DF2": 1.6, "RPBE": -2.8}, "spread_in_decades": 0.9}]}, {"of": "From the path's start over the saddle. The molecule can desorb instead, so this doesn't rank gases by how readily they react.", "rates": [{"celsius": 100, "log10_per_second": {"r²SCAN+rVV10": -3.7, "rev-vdW-DF2": -3.1, "RPBE": -3.4}, "spread_in_decades": 0.6}, {"celsius": 200, "log10_per_second": {"r²SCAN+rVV10": -0.3, "rev-vdW-DF2": 0.2, "RPBE": 0.0}, "spread_in_decades": 0.5}, {"celsius": 300, "log10_per_second": {"r²SCAN+rVV10": 2.0, "rev-vdW-DF2": 2.4, "RPBE": 2.2}, "spread_in_decades": 0.4}, {"celsius": 400, "log10_per_second": {"r²SCAN+rVV10": 3.6, "rev-vdW-DF2": 4.0, "RPBE": 3.8}, "spread_in_decades": 0.4}]}, {"of": "Backwards from the path's end over the saddle.", "rates": [{"celsius": 100, "log10_per_second": {"r²SCAN+rVV10": 9.8, "rev-vdW-DF2": 10.5, "RPBE": 10.1}, "spread_in_decades": 0.7}, {"celsius": 200, "log10_per_second": {"r²SCAN+rVV10": 10.2, "rev-vdW-DF2": 10.8, "RPBE": 10.5}, "spread_in_decades": 0.6}, {"celsius": 300, "log10_per_second": {"r²SCAN+rVV10": 10.5, "rev-vdW-DF2": 11.0, "RPBE": 10.7}, "spread_in_decades": 0.5}, {"celsius": 400, "log10_per_second": {"r²SCAN+rVV10": 10.7, "rev-vdW-DF2": 11.1, "RPBE": 10.9}, "spread_in_decades": 0.4}]}]}, "states": {"about": "All of these are r²SCAN+rVV10's, unless a key names another method. An atom's number is its place in the cell, and a bonded neighbour is any atom within about 1.3 times the sum of the covalent radii, which at a saddle can be a mere contact. Energies count from the surface before the step, with any arriving gas far away. An imaginary wavenumber is from DFT's curvature along a direction that the optimiser's model gave, so its size is a lower limit. Stiff vibrations are the harmonic ones above 1300 cm⁻¹, of the atoms around the reacting bonds alone. Where a molecule has no bound empty level, its LUMO is a state of its box. A d band's centre is taken from 10 eV below the Fermi level to 5 eV above. The dipole is the whole cell's, and is positive where its positive end is on top.", "in_order": [{"state": "the surface before the step", "is": "a minimum", "bonded_neighbours_Å": {"Pt57": "9 Pt at 2.78 to 2.79", "Pt60": "9 Pt at 2.77 to 2.79"}, "bader_charges_e": {"Pt57": -0.05, "Pt60": -0.05}, "work_function_eV": 5.82, "d_band_centres_from_the_fermi_level_eV": {"Pt57": -2.42, "Pt60": -2.42}, "dipole_e_Å": 0.0}, {"state": "the arriving gas", "is": "a molecule of NH₃", "lengths_Å": {"H66–N65": 1.01}, "stiff_vibrations_per_cm": [1669, 1671, 3476, 3592, 3593], "bonded_neighbours_Å": {"N65": "H67 1.01, H66 1.01, H68 1.01", "H66": "N65 1.01"}, "bader_charges_e": {"N65": -1.05, "H66": 0.35}, "homo_lumo_gap_eV": {"r²SCAN+rVV10": 6.23}}, {"state": "the path's start", "is": "a minimum", "energy_eV": -1.31, "lengths_Å": {"H66–N65": 1.02, "H66–Pt60": 3.14, "N65–Pt57": 2.1}, "stiff_vibrations_per_cm": [1623, 1624, 3418, 3543, 3544], "bonded_neighbours_Å": {"Pt57": "N65 2.10, 9 Pt at 2.81 to 2.83", "Pt60": "9 Pt at 2.75 to 2.81", "N65": "H68 1.02, H66 1.02, H67 1.02, Pt57 2.10", "H66": "N65 1.02"}, "bader_charges_e": {"Pt57": 0.14, "Pt60": -0.1, "N65": -1.02, "H66": 0.43, "sum over the atoms from the gas": 0.27}, "work_function_eV": 4.74, "dipole_e_Å": 0.63}, {"state": "the saddle", "is": "a saddle", "energy_eV": 0.1, "lengths_Å": {"H66–N65": 1.83, "H66–Pt60": 1.59, "N65–Pt57": 2.01}, "imaginary_wavenumber_per_cm": 467, "stiff_vibrations_per_cm": [1491, 1769, 3431, 3547], "bonded_neighbours_Å": {"Pt57": "N65 2.01, 9 Pt at 2.78 to 2.89", "Pt60": "H66 1.59, 9 Pt at 2.76 to 2.87", "N65": "H68 1.02, H67 1.02, Pt57 2.01", "H66": "Pt60 1.59"}, "bader_charges_e": {"Pt57": 0.22, "Pt60": -0.08, "N65": -0.95, "H66": 0.17, "sum over the atoms from the gas": -0.02}, "work_function_eV": 5.39, "dipole_e_Å": 0.24}, {"state": "the path's end", "is": "a minimum", "energy_eV": -0.08, "lengths_Å": {"H66–N65": 3.11, "H66–Pt60": 1.54, "N65–Pt57": 1.98}, "stiff_vibrations_per_cm": [1508, 2318, 3406, 3511], "bonded_neighbours_Å": {"Pt57": "N65 1.98, 9 Pt at 2.79 to 2.89", "Pt60": "H66 1.54, 9 Pt at 2.75 to 2.86", "N65": "H67 1.02, H68 1.02, Pt57 1.98", "H66": "Pt60 1.54"}, "bader_charges_e": {"Pt57": 0.24, "Pt60": -0.02, "N65": -0.92, "H66": 0.05, "sum over the atoms from the gas": -0.13}, "work_function_eV": 5.54, "dipole_e_Å": 0.16}]}, "structures": {"about": "Positions in Å of the reacting groups and the atoms that hold them, with the vacuum along +z. The slab is periodic in its plane, so two bonded atoms may be printed a cell apart. The minima and saddles are r²SCAN+rVV10's.", "the path's start": "Pt57 5.55 6.41 12.88; Pt60 6.95 3.98 12.79; N65 5.55 6.41 14.98; H66 6.01 5.57 15.32; H67 6.05 7.23 15.32; H68 4.59 6.44 15.32", "the saddle": "Pt57 5.53 6.46 12.93; Pt60 6.94 4.03 12.91; N65 5.74 6.11 14.90; H66 6.62 4.60 14.36; H67 6.26 6.87 15.34; H68 4.83 6.02 15.34", "the path's end": "Pt57 5.52 6.42 12.95; Pt60 6.95 3.99 12.91; N65 5.45 6.60 14.92; H66 6.98 3.93 14.45; H67 5.87 7.47 15.21; H68 4.48 6.61 15.24"}, "notes_on_the_results": {"doubts": ["The program warned of the electronic state or energy of the lowest product (unconfirmed nonmagnetic state).", "The program warned of the electronic state or energy of the surface before the step (unconfirmed nonmagnetic state).", "The program warned of the electronic state or energy of the path's start (unconfirmed nonmagnetic state).", "The program warned of the electronic state or energy of the saddle (unconfirmed nonmagnetic state).", "The program warned of the electronic state or energy of the path's end (unconfirmed nonmagnetic state)."]}, "run_times": ["search for the step's paths with the learned potential PET-MAD and D3(BJ) (68 atoms): 1,705 s on 16 vCPUs (AMD EPYC).", "first guesses at the step's saddles with the learned potential PET-MAD and D3(BJ) (68 atoms): 185 s on 16 vCPUs (Intel Xeon).", "searches for saddles and their ends with a learned potential, and not DFT, 3 runs (68 atoms): 10 to 36 s each on one shared H100.", "turning groups about their bonds, with no energies: 2 s on 4 vCPUs (Intel Xeon).", "relaxations with a learned potential, and not DFT, 2 runs (68 atoms): 11 to 19 s each on one shared H100.", "checks of the proposed structures with the learned potential PET-MAD and D3(BJ), 2 runs (68 atoms): 15 to 79 s each on 8 vCPUs (Intel Xeon).", "r²SCAN+rVV10 relaxation in our DFT code, with the learned potential PET-MAD choosing the steps, 7 runs (64 to 68 atoms): 132 to 337 s each on 16 vCPUs (AMD EPYC, Intel Xeon).", "r²SCAN+rVV10 single point in our DFT code, with a search for lower electronic states, 10 runs (64 to 68 atoms): 1,340 to 3,761 s each on 16 vCPUs (AMD EPYC, Intel Xeon).", "r²SCAN+rVV10 relaxation of a molecule in our DFT code, with the learned potential PET-MAD choosing the steps (4 atoms): 14 s on 8 vCPUs (AMD EPYC).", "r²SCAN+rVV10 single point of a molecule in our DFT code, with a search for lower electronic states (4 atoms): 12 s on 8 vCPUs (AMD EPYC).", "r²SCAN+rVV10 search for saddles and their ends in our DFT code, with the learned potential PET-MAD choosing the steps (68 atoms): 2,794 s on 16 vCPUs (Intel Xeon).", "search for the lowest product with the learned potential PET-MAD and D3(BJ) (68 atoms): 255 s on 16 vCPUs (AMD EPYC).", "rev-vdW-DF2 single point in our DFT code, with a search for lower electronic states, 2 runs (64 to 68 atoms): 267 to 350 s each on 16 vCPUs (AMD EPYC).", "RPBE single point in our DFT code, with a search for lower electronic states, 2 runs (64 to 68 atoms): 257 to 318 s each on 16 vCPUs (AMD EPYC).", "rev-vdW-DF2 single point of a molecule in our DFT code, with a search for lower electronic states (4 atoms): 20 s on 8 vCPUs (AMD EPYC).", "RPBE single point of a molecule in our DFT code, with a search for lower electronic states (4 atoms): 12 s on 8 vCPUs (AMD EPYC).", "rev-vdW-DF2 single points on 3 structures in our DFT code, with a search for lower electronic states (68 atoms): 3,947 s on 16 vCPUs (Intel Xeon).", "RPBE single points on 3 structures in our DFT code, with a search for lower electronic states (68 atoms): 879 s on 16 vCPUs (AMD EPYC).", "r²SCAN+rVV10 force constants by finite differences in our DFT code, 4 runs (64 to 68 atoms): 1,157 to 4,895 s each on 16 vCPUs (AMD EPYC, Intel Xeon).", "r²SCAN+rVV10 force constants by finite differences in our DFT code (4 atoms): 80 s on 8 vCPUs (AMD EPYC)."]}